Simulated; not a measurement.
{"formula": "NaAg2TcBr8", "space_group": "P2/m", "property": "band gap", "method": {"name": "HSE06, without phonons or spin–orbit coupling", "program": "dft", "known_error": "In our one test on a magnet of a 4d or 5d metal HSE06's gap was about 2 eV wider than the measured one, and in 44 magnetic insulators of 3d metals it missed by 0.7 eV on average."}, "notes": ["Whether the gap is direct is judged in the zone of the magnetic cell, which is twice as large as the crystal's primitive cell and folds its bands.", "The remaining notes are on the crystal's structure and ground state.", "Without a U, r²SCAN+rVV10 can turn an insulating oxide or halide with moments into a metal.", "r²SCAN+rVV10 can give a metal moments that are too large, or that the real one lacks, and can choose the wrong order."], "structure": {"cell": {"a": 6.857, "b": 7.956, "c": 6.59, "beta": 114.29}, "sites": [["Na", "1a", 0, 0, 0], ["Ag", "2j", 0.5, 0.2279, 0], ["Tc", "1b", 0, 0.5, 0], ["Br", "2m", 0.2436, 0, 0.7277], ["Br", "2n", 0.2301, 0.5, 0.781], ["Br", "4o", 0.237, 0.2812, 0.2596]], "relaxed_in": "r²SCAN+rVV10", "starting_structure": "a calculated one from the Alexandria database"}, "values": {"band_gap_eV": 0.19, "gap_type": "direct", "least_direct_gap_eV": 0.19}, "ground_state": {"method": "r²SCAN+rVV10", "program": "dft", "energy_above_hull_meV_per_atom": 11, "band_gap_eV": 0.0, "magnetic_order": "antiferromagnetic"}, "notes_on_the_results": {"notes": ["The remaining notes are on the crystal's structure and ground state.", "The ground state's Fermi level lies about 0.2 eV below a gap of about 0.7 eV, with 2 holes between them for every 24 atoms."]}, "run_times": {"this_property": ["HSE06 single point with band energies, 3 runs (24 atoms, 24 k-points, spin-polarised): from 67 s (bands at 9 k-points) to 2.1 min (bands at 5 k-points) on 32 vCPUs (Intel Xeon), summing to 4.9 min.", "PBEsol+U single point, 6 runs (24 atoms, 4 k-points, spin-polarised): 13 to 22 s each on 4 vCPUs (Intel Xeon), summing to 92 s.", "PBEsol+U search for the lowest filling of the orbitals (24 atoms, 4 k-points, spin-polarised, light settings): 16 s on 4 vCPUs (Intel Xeon).", "Together these used 2.7 vCPU-hours."]}}